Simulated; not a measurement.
{"formula": "Tl2Ni3Se4", "space_group": "Fmmm", "property": "band gap", "method": {"name": "HSE06, without phonons or spin–orbit coupling, but for the values that name the coupling", "program": "dft", "known_error": "In our tests on eight compounds of Cr, Fe, Co or Ni without moments, HSE06's gap was always wider than the measured one, by 0.5 to 2.3 eV, about as much as it lay above plain r²SCAN's."}, "notes": ["HSE06's band edges were sought on its k-mesh, at points where the ground state's bands lie at or near their edges, and where its own levels pointed to a narrower gap. So a place that symmetry doesn't fix is usually taken from those bands, and is only rough.", "The change that spin–orbit coupling makes to the gap is from HSE06 made self-consistent with it.", "Coordinates of k are in the reciprocal axes of the conventional cell."], "values": {"band_gap_eV": 0.93, "gap_type": "indirect", "valence_top_at": "near k = (0.64, 0, 0)", "conduction_bottom_at": "Γ", "least_direct_gap_eV": 0.99, "least_direct_gap_at": "near k = (0.35, 1, 0.39)", "band_gap_with_spin_orbit_eV": 0.85, "least_direct_gap_with_spin_orbit_eV": 0.91}, "structure": {"cell": {"a": 6.02, "b": 10.559, "c": 12.845}, "sites": [["Tl", "8i", 0, 0, 0.3594], ["Ni", "4a", 0, 0, 0], ["Ni", "8e", 0.25, 0.25, 0], ["Se", "16m", 0, 0.1649, 0.1193]], "relaxed_in": "r²SCAN", "starting_structure": "a calculated one from the Alexandria database"}, "ground_state": {"method": "r²SCAN", "program": "dft", "energy_above_hull_meV_per_atom": 9, "band_gap_eV": 0.27, "band_gap_with_spin_orbit_eV": 0.22, "magnetic_order": "none"}, "notes_on_the_results": {"notes": ["The coupling changes the ground state's gap by at most a third, and on average narrows its direct gaps by under a third of the least one, so the bands are taken not to be inverted by it."]}, "run_times": {"this_property": ["HSE06 single point with band energies, 5 runs (9 atoms): from 13 s (45 k-points, bands at 8 k-points) to 34 s (5×5×5 k-mesh, bands at 16 k-points) on 16 vCPUs, summing to 1.9 min.", "HSE06 single point, 2 runs (9 atoms): 11 s (45 k-points) and 16 s (5×5×5 k-mesh) on 16 vCPUs.", "HSE06+SOC single point with band energies, 3 runs (9 atoms, 45 k-points): from 1.9 min (bands at 2 k-points) to 2.3 min (bands at 14 k-points) on 32 vCPUs (Intel Xeon), summing to 6.2 min.", "Together these used 3.9 vCPU-hours."]}}